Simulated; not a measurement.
{"property": "core-level binding energies and their shifts (XPS)", "surface": "α-cristobalite SiO₂(101) with 4.9 Si–CH₃ per nm²", "species": "C4F6 (hexafluorobutadiene), after a reaction on the surface. It has become C5H3F6 (with CH3 from the slab, bonded to the surface's Si). Within the slab 1 Si–C bond opened.", "structure_from": "r²SCAN+rVV10 in our DFT code relaxed it, after a search with a learned potential. That search was for the whole adsorbate and met this product on the way, so other products may lie lower, and the barrier to it wasn't calculated. In that functional it lies at -1.09 eV from the clean slab and the free adsorbate.", "series": ["Core levels of the products of the adsorption of the fluorocarbons on α-cristobalite SiO₂(101) with 4.9 Si–CH₃ per nm², changing the carbon frame", "Core levels of the products of the adsorption of C4F6 on α-cristobalite SiO₂(101), changing how the surface is ended"], "slab": "The slab was cut from the bulk crystal, with two sheets of tetrahedra. Its lowest layers are held at the bulk's places, and their cut bonds are capped with H. Its top was annealed with the learned potential PET-MAD-S 1.6, and r²SCAN+rVV10 then chose among several forms. Here its cell has 56 O, 32 Si, 32 H, 12 C and 6 F in all, on 1.63 nm², which makes 0.61 of the added species per nm².", "definition": "A binding energy is the energy that takes one electron out of that atom's core shell, with the other electrons relaxed and the nuclei held, as in the main line of an X-ray photoelectron spectrum (XPS). It counts from the clean face's vacuum level, with the substrate's own lines held where they are on the clean face, as spectra are aligned in practice. A measured spectrum counts from the sample's Fermi level, and so lies several eV lower, so it's the distances between the lines here, the substrate's included, that compare with one. A shift is this line less the other, so that a positive one is a higher binding energy. Its initial-state part is the change in the depth of the shell's Kohn–Sham level without a hole, and its final-state part is the rest, which is negative where the hole is better screened. Satellites, multiplets and vibrations are left out.", "method": "Plane-wave PAW DFT in VASP 6.6.1, in r²SCAN, HSE06 and PBEsol, all on that one structure, with a cutoff of 450 eV, real-space projectors, Gaussian smearing of 0.05 eV, the Γ point, and the Coulomb kernel cut off across the vacuum. The PAW files are O, Si_GW, H, C and F. Each energy is the difference of two self-consistent total energies, with and without the hole (ΔSCF). The hole is spherical and has no spin, and the rest of the core is frozen. The runs have no spin. The electron leaves the slab. Our own classical correction turns the thin slab, with a hole in every cell, into a thick solid with one hole. It treats the hole as a charge in a layered dielectric (after Komsa and Pasquarello, Phys. Rev. Lett. 110, 095505, 2013), whose permittivity is the slab's own answer to a field in r²SCAN. With a hole the bands' fillings are held, with few or no empty bands, so VASP's warnings of too few bands and of their order are expected. The energy is minimised until a step gains under 3 meV, or for at most 16 steps (twice, if those still gain over 30), in PBEsol from the ground state's orbitals, and then in each other functional from the last one's. That aims at the state which grows out of the ground state, though where the hole pulls an empty level down, electrons can drift into it. Charges are Bader's, from critic2, and count the hole's own. They're only a rough guide to a shift, since a hole makes its atom's basin swell, and the border between two atoms of one element moves easily. So a species' gain of Bader electrons overstates what the hole draws from the slab, most of all where its atom is bonded to the surface. A bond here is a distance within about 0.4 Å of the sum of two covalent radii.", "scale": "The calculation gives only differences, so each functional is made to match one measured line of each element, which no shift depends on: C 1s at 290.84 eV in CH4 gas (as given by Wang and Chong, 2025); F 1s at 694.31 eV in HF gas (as given by Beach, 1985); Si 2p3/2 at 107.1 eV in SiH4 gas (our estimate from the 107.3 eV that Ozaki et al., 2016 give for Si 2p, which we take for the doublet's centre); O 1s at 539.9 eV in H2O gas (as given by Ozaki et al., 2016).", "known_errors": "Our lab check was on OH, water and small molecules on oxides, half of them on TiO₂. r²SCAN missed 14 measured shifts between two lines of one element in one sample by 0.30 eV on average, or 11% of their mean size (HSE06 by 0.31 eV and PBEsol by 0.29 eV), and by 1.1 at most, and had the right sign in 14 of the 14 of 0.2 eV or more. It missed 4 distances between lines of unlike elements by 0.34 eV on average, or 0.16% (HSE06 by 0.26 eV and PBEsol by 0.53 eV), and by 0.5 at most. That met our own marks. It had no case like this one, with such a species on this sort of substrate, so these values' errors may be larger. On the molecules by which we chose the PAW files, r²SCAN's shifts differed on average from those of all-electron PySCF, whose whole core relaxes, by 0.05 eV for C (1%; 10 molecules; 0.03 eV in the final-state part alone), 0.03 eV for F (3%; 8 molecules; 0.01 eV in the final-state part alone), 0.18 eV for Si (7%; 6 molecules; 0.11 eV in the final-state part alone) and 0.03 eV for O (2%; 8 molecules; 0.05 eV in the final-state part alone). In tests on a few insulators and semiconductors, a line moved by 0.03 eV on average and 0.16 at most with the holes twice as far apart, at the same coverage (21 holes, in PBEsol); by 0.03 eV on average and 0.10 at most with a thicker slab (9 holes, in PBEsol); by 0.01 eV on average and 0.08 at most with a finer k-mesh (15 holes, in PBEsol); by 0.03 eV on average and 0.13 at most with a cutoff of 600 eV and exact projectors (9 holes, in r²SCAN). Between our thin slabs of one compound, the distance of the substrate's own lines from each other varies by up to about 0.4 eV (0.7 in SrTiO₃). No shift of a surface species from a free molecule was checked against measurements, and such a one also has the error of the face's vacuum level. The lines are for this coverage, and include the field of the species in the other cells. In three PBEsol tests outside metals, a quarter of the coverage moved a line by 0.14 to 0.37 eV, or 14 to 27% of the species' change to the vacuum level. A line also depends on its structure: bonds 0.02 Å shorter moved one molecule's Hf 4f by 0.22 eV.", "substrate": {"about": "Its own lines are of a hole on one atom near the clean slab's middle, which is only 4 Å under its outermost atoms, moved by their initial-state shifts to the mean of that element's atoms there.", "binding_energy_eV": {"Si 2p3/2": {"r²SCAN": 107.46, "HSE06": 107.46, "PBEsol": 107.22}, "O 1s": {"r²SCAN": 536.82, "HSE06": 536.75, "PBEsol": 536.8}}, "electronic_permittivity_in_the_slab's_middle_in_r²SCAN": 2.3, "change_of_the_vacuum_level_from_the_clean_face's_in_r²SCAN_eV": 0.2}, "lines": [{"line": "C 1s", "atom": "C1", "which_is": "C in C4F6, bonded to F and 2 C, and to Si of the surface", "atoms_like_it_with_itself": 1, "bond_lengths_ang": {"F": [1.4], "C": [1.49, 1.54], "surface Si": [1.94]}, "height_over_the_clean_face's_outermost_heavy_atom_ang": -0.3, "binding_energy_eV": {"r²SCAN": 292.35, "HSE06": 292.51, "PBEsol": 292.33}, "shifts": [{"from": "free C4F6's C bonded to 2 C and F", "eV": {"r²SCAN": -1.81, "HSE06": -1.81, "PBEsol": -1.77}, "initial-state_part_in_r²SCAN_eV": -0.67, "final-state_part_in_r²SCAN_eV": -1.14}], "in_r²SCAN": {"bader_charge_without_and_with_the_hole_e": [0.03, -0.62], "species'_gain_of_bader_electrons_with_the_hole": 0.35, "correction_for_the_hole's_images_already_included_eV": 2.05}}, {"line": "F 1s", "atom": "F2", "which_is": "F in C4F6, bonded to C", "atoms_like_it_with_itself": 3, "bond_lengths_ang": {"C": [1.37]}, "height_over_the_clean_face's_outermost_heavy_atom_ang": 1.7, "binding_energy_eV": {"r²SCAN": 692.05, "HSE06": 692.05, "PBEsol": 692.02}, "shifts": [{"from": "free C4F6's F bonded to C (the mean of 6 such atoms, at 694.42 eV in r²SCAN, which lie from 693.71 to 694.79)", "eV": {"r²SCAN": -2.37, "HSE06": -2.42, "PBEsol": -2.39}, "initial-state_part_in_r²SCAN_eV": -1.53, "final-state_part_in_r²SCAN_eV": -0.84}], "in_r²SCAN": {"bader_charge_without_and_with_the_hole_e": [-0.67, 0.06], "species'_gain_of_bader_electrons_with_the_hole": 0.31, "range_of_the_like_atoms'_initial-state_shifts_from_this_one_eV": [-0.07, 0.06], "correction_for_the_hole's_images_already_included_eV": 2.18}}, {"line": "F 1s", "atom": "F3", "which_is": "F in C4F6, bonded to C", "atoms_like_it_with_itself": 3, "bond_lengths_ang": {"C": [1.31]}, "height_over_the_clean_face's_outermost_heavy_atom_ang": 1.3, "binding_energy_eV": {"r²SCAN": 693.37, "HSE06": 693.37, "PBEsol": 693.3}, "shifts": [{"from": "free C4F6's F bonded to C (the mean of 6 such atoms, at 694.42 eV in r²SCAN, which lie from 693.71 to 694.79)", "eV": {"HSE06": -1.1, "PBEsol": -1.1}, "initial-state_part_in_r²SCAN_eV": -0.33, "final-state_part_in_r²SCAN_eV": -0.73}], "in_r²SCAN": {"bader_charge_without_and_with_the_hole_e": [-0.66, 0.07], "species'_gain_of_bader_electrons_with_the_hole": 0.14, "range_of_the_like_atoms'_initial-state_shifts_from_this_one_eV": [-0.55, 0.0], "correction_for_the_hole's_images_already_included_eV": 2.14}}, {"line": "C 1s", "atom": "C4", "which_is": "C in C4F6, bonded to 2 F and C, and to C of the surface", "atoms_like_it_with_itself": 1, "bond_lengths_ang": {"F": [1.37, 1.38], "C": [1.54], "surface C": [1.5]}, "height_over_the_clean_face's_outermost_heavy_atom_ang": 0.6, "binding_energy_eV": {"r²SCAN": 294.76, "HSE06": 294.96, "PBEsol": 294.64}, "shifts": [{"from": "free C4F6's C bonded to 2 F and C", "eV": {"r²SCAN": -1.34, "HSE06": -1.31, "PBEsol": -1.32}, "initial-state_part_in_r²SCAN_eV": -0.82, "final-state_part_in_r²SCAN_eV": -0.52}], "in_r²SCAN": {"bader_charge_without_and_with_the_hole_e": [1.11, 0.18], "species'_gain_of_bader_electrons_with_the_hole": 0.62, "correction_for_the_hole's_images_already_included_eV": 2.12}}, {"line": "C 1s", "atom": "C5", "which_is": "C in C4F6, bonded to 2 C and F", "atoms_like_it_with_itself": 1, "bond_lengths_ang": {"C": [1.33, 1.49], "F": [1.35]}, "height_over_the_clean_face's_outermost_heavy_atom_ang": 0.2, "binding_energy_eV": {"r²SCAN": 292.59, "HSE06": 292.72, "PBEsol": 292.51}, "shifts": [{"from": "free C4F6's C bonded to 2 C and F", "eV": {"r²SCAN": -1.58, "HSE06": -1.6, "PBEsol": -1.58}, "initial-state_part_in_r²SCAN_eV": -0.62, "final-state_part_in_r²SCAN_eV": -0.96}], "in_r²SCAN": {"bader_charge_without_and_with_the_hole_e": [0.67, -0.49], "species'_gain_of_bader_electrons_with_the_hole": 0.18, "correction_for_the_hole's_images_already_included_eV": 2.1}}, {"line": "C 1s", "atom": "C6", "which_is": "C in C4F6, bonded to 2 F and C", "atoms_like_it_with_itself": 1, "bond_lengths_ang": {"F": [1.31, 1.32], "C": [1.33]}, "height_over_the_clean_face's_outermost_heavy_atom_ang": 0.9, "binding_energy_eV": {"r²SCAN": 294.58, "HSE06": 294.73, "PBEsol": 294.41}, "shifts": [{"from": "free C4F6's C bonded to 2 F and C", "eV": {"r²SCAN": -1.51, "HSE06": -1.54, "PBEsol": -1.56}, "initial-state_part_in_r²SCAN_eV": -0.71, "final-state_part_in_r²SCAN_eV": -0.8}], "in_r²SCAN": {"bader_charge_without_and_with_the_hole_e": [1.18, 0.25], "species'_gain_of_bader_electrons_with_the_hole": 0.19, "correction_for_the_hole's_images_already_included_eV": 2.1}}, {"line": "Si 2p3/2", "atom": "Si7", "which_is": "surface Si bonded to 3 O, and to C of the species", "atoms_like_it_with_itself": 1, "bond_lengths_ang": {"O": [1.6, 1.61, 1.61], "species C": [1.94]}, "height_over_the_clean_face's_outermost_heavy_atom_ang": -2.2, "binding_energy_eV": {"r²SCAN": 107.42, "HSE06": 107.47, "PBEsol": 107.19}, "shifts": [{"from": "the substrate's own line", "eV": {"r²SCAN": -0.05, "HSE06": 0.01, "PBEsol": -0.03}, "initial-state_part_in_r²SCAN_eV": 0.19, "final-state_part_in_r²SCAN_eV": -0.24}], "in_r²SCAN": {"bader_charge_without_and_with_the_hole_e": [3.13, 3.01], "correction_for_the_hole's_images_already_included_eV": 1.95}}, {"line": "C 1s", "atom": "C8", "which_is": "surface C bonded to 3 H, and to C of the species", "atoms_like_it_with_itself": 1, "bond_lengths_ang": {"H": [1.09, 1.09, 1.09], "species C": [1.5]}, "height_over_the_clean_face's_outermost_heavy_atom_ang": 1.0, "binding_energy_eV": {"r²SCAN": 290.35, "HSE06": 290.38, "PBEsol": 290.28}, "in_r²SCAN": {"bader_charge_without_and_with_the_hole_e": [-0.05, -1.12], "correction_for_the_hole's_images_already_included_eV": 2.15}}], "agreement_of_the_functionals": {"shifts_whose_sign_they_agree_on": 6, "shifts_whose_sign_they_disagree_on": 0, "other_shifts_within_0.1_eV_of_zero_in_one_or_more": 1, "their_mean_span": "0.04 eV, or 3% of the shifts' mean size"}, "clean_face's_top_atoms'_binding_energies_in_r²SCAN_eV": ["C bonded to 3 H and Si, 0.0 Å deep: 289.29", "Si bonded to 3 O and C, 1.7 Å deep: 107.06", "Si bonded to 4 O, 2.8 Å deep: 107.51", "C bonded to 3 H and Si, 0.5 Å deep: 289.20", "Si bonded to 3 O and C, 2.2 Å deep: 107.03"], "structure": {"about": "In Å, with z along the outward normal. The atoms with lines are numbered, and the rest of the species and the slab's nearest atoms follow.", "cell_ang": [[12.857, 0.0, 0.0], [-2.052, 12.692, 0.0], [0.0, 0.0, 21.0]], "atoms": ["C1 0.00 0.00 0.00", "F2 1.21 0.17 2.01", "F3 -1.98 1.60 1.62", "C4 1.09 -0.62 0.90", "C5 -1.34 -0.37 0.53", "C6 -2.19 0.36 1.24", "Si7 0.24 -0.38 -1.89", "C8 0.92 -2.04 1.33", "F -3.37 -0.08 1.63", "F -1.68 -1.65 0.26", "F 0.15 1.39 0.10", "F 2.27 -0.48 0.21", "H 0.06 -2.13 2.00", "H 1.82 -2.33 1.87", "H 0.78 -2.71 0.48", "O 0.96 0.86 -2.61", "O -1.22 -0.65 -2.51", "O 1.16 -1.69 -2.05", "H 3.45 -2.22 0.05", "H 3.34 1.46 0.97", "H -0.59 3.62 0.55", "H 4.54 0.19 0.73", "H 1.15 3.74 0.77", "C 4.29 1.23 0.49", "H -4.11 -2.68 0.66", "H -5.48 -1.61 0.99", "H -4.11 2.74 0.37", "H -2.72 3.81 0.23", "O -3.66 -0.72 -1.44", "C 0.27 4.26 0.39", "Si -2.70 0.02 -2.49", "H -1.57 -4.60 0.99", "Si 1.06 -3.24 -2.51", "C -3.65 3.51 -0.25", "C -5.09 -2.37 0.30", "Si 1.70 2.29 -2.82"]}, "run_times": ["the ground state of a slab in VASP, in PBEsol and then r²SCAN and then HSE06, with its answer to a field (138 atoms): 1,555 s on 16 vCPUs (AMD EPYC).", "a core hole of a slab in VASP, in PBEsol and then r²SCAN and then HSE06, 8 runs (138 atoms): 547 to 1,097 s each on 16 vCPUs (AMD EPYC, Intel Xeon)."]}